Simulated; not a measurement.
{"formula": "Tl3BSe3", "space_group": "P2_1/m", "property": "point defect", "of": {"defect": "Br on Se's site", "site": ["Se", "4f", 0.2456, 0.5822, 0.1669]}, "method": {"name": "HSE06 supercell at one k-point, with the atoms held where r²SCAN+rVV10 left them after a search in PBEsol, and corrected for its size", "program": "VASP 6.6.1, with our DFT code for the band gap and the permittivities, and pydefect 0.10.1 for the correction"}, "notes": ["Only the nearest neighbours are listed, so longer bonds may be left out.", "A shallow level's depth isn't the hybrid's own, since the model takes its mass and permittivity from the study in r²SCAN.", "The remaining notes are on the crystal's structure and ground state.", "Without spin–orbit coupling, a narrow gap in r²SCAN+rVV10 of a compound of Sb, Te, Hg or Tl can be too wide as well as too narrow.", "With spin–orbit coupling a gap in r²SCAN+rVV10 is usually too narrow, so it needn't be nearer the real one than the gap without."], "caution": "Some of these results are doubtful; see the notes after them.", "values": {"host_band_gap_eV": 1.23, "stable_charges": [1, 0], "transition_levels": [{"charges": "+1/0", "above_valence_band_eV": 1.23, "below_conduction_band_eV": 0.0, "kind": "shallow donor"}]}, "structure": {"cell": {"a": 5.546, "b": 10.098, "c": 6.832, "beta": 97.01}, "sites": [["Tl", "2e", 0.1921, 0.25, 0.0201], ["Tl", "4f", 0.2679, 0.5571, 0.6672], ["B", "2e", 0.6071, 0.25, 0.7389], ["Se", "2e", 0.3106, 0.25, 0.5519], ["Se", "4f", 0.2456, 0.5822, 0.1669]], "relaxed_in": "r²SCAN+rVV10", "starting_structure": "a measured one from the Crystallography Open Database"}, "ground_state": {"method": "r²SCAN+rVV10", "program": "our DFT code", "energy_above_hull_meV_per_atom": 0, "magnetic_order": "none"}, "notes_on_the_results": {"notes": ["Charges from +1 to −1 were calculated, in a supercell of 56 atoms whose images lie 12.2 Å apart. There, at one mean-value k-point, away from Γ, VASP relaxed ten defect structures with PBEsol, and then, with r²SCAN+rVV10, the best at each charge that the defect held. A relaxation stops, often at its first step in the second functional, once it is predicted to gain under 4 meV more in the first or 8 meV in the second, and that gain is counted. One that runs out of steps may have up to 50 meV left. The size correction (after Kumagai and Oba) uses a static permittivity of 22 to 32 by axis. Of two sites it is on the one that is lowest at a charge of +1, by 0.02 eV in PBEsol. Its other charges were started only there, and on another site its levels may differ.", "VASP then ran HSE06 on two of the defect's structures and on the perfect cell, with the atoms held. Those are the states that were stable in r²SCAN or might become so, and the hybrid hasn't tested any other charge. The valence-band top is the perfect cell's highest level, moved by r²SCAN's step from its k-point to the true top, and the gap of 1.2 eV is HSE06's by our DFT code. These values leave out spin–orbit coupling, which narrows the ground state's gap by 0.14 eV.", "As the Fermi level rises through the gap, the defect's charge goes from +1 to 0. (+1/0) is shallow: no deeper state of its electron was found, and a hydrogen-like model with a calculated band mass of 0.28 free-electron masses binds it by under 0.01 eV. No negative state was found to be stable in the gap.", "Counting from the valence-band top, the study from r²SCAN+rVV10's energies, in the same gap, has (+1/0) shallow, under 0.01 eV from the conduction-band bottom by a hydrogen-like model.", "At a charge of +1, it has 1 B at 2.02 Å, where Se had 1 B at 1.96 Å.", "In HSE06 some of the charge is in a band at a charge of 0, so that state is left out.", "At a charge of −1 the extra electrons spread widely from each of the search's usual starting structures that settled in PBEsol, whose conduction band lies too low. So three distorted starting structures were relaxed again at a k-point where that band lies 0.43 eV higher. None gave a settled structure with those electrons localised in the gap. A DX centre isn't ruled out.", "These further numbers aren't settled. A state at a charge of 0 isn't counted, since some of the charge is in a band. If it is counted, then by HSE06's own states, at +1 and 0, (+1/0) lies 0.12 eV inside the conduction band. The energy of so spread an electron depends on the cell. At its one k-point, the perfect crystal's lowest empty level lies 0.29 eV above the conduction-band bottom, and the electron gains up to 0.09 eV by exchange with itself."], "on_the_method": {"known_error": "Twenty donors' levels were 0.13 eV from measured ones on average, but the eight deeper than 0.1 eV were 0.3 off and the worst 1.2."}}, "run_times": {"this_property": ["Our DFT code, r²SCAN single point (14 atoms, 24 k-points): 13 s on 4 vCPUs (AMD EPYC).", "Our DFT code, r²SCAN single point (14 atoms, 108 k-points): 11 s on 16 vCPUs (AMD EPYC).", "Our DFT code, r²SCAN single point with band energies, 3 runs (14 atoms, 24 k-points): from 10 s (bands at 57 k-points) to 13 s (bands at 78 k-points) on 16 vCPUs (AMD EPYC), summing to 33 s.", "Our DFT code, HSE06 single point with band energies (14 atoms, 40 k-points, bands at 5 k-points): 4.2 min on 16 vCPUs (AMD EPYC).", "Our DFT code, r²SCAN single point with band energies (14 atoms, 72 k-points, bands at 4 k-points): 17 s on 4 vCPUs (AMD EPYC).", "Our DFT code, r²SCAN DFPT Γ-point phonons, permittivity and Born charges with their ground state (14 atoms, 60 k-points, further k-points of its own for the field's response): 2.7 min on 16 vCPUs (AMD EPYC).", "pydefect, finite-size charge corrections, 10 runs: 2 to 3 s each on 4 vCPUs, summing to 22 s.", "Its runs, timed or not, include those on the perfect crystal, and the semilocal search for the defect's structures."]}}